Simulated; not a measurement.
{"formula": "Bi2O3", "space_group": "P2_1/c", "property": "relaxed structure and ground state", "method": {"name": "revPBE+D3", "program": "dft", "in_general": "The crystal is relaxed with density functional theory in a plane-wave PAW code, using revPBE+D3, with spin. That is revPBE, a GGA functional, with the D3(BJ) correction for dispersion forces. DFT starts from a learned potential's guess (PET-MAD or PET-OMat) where that lies near the starting structure, and from the starting structure too where the guess goes far. A few collinear magnetic orders are tried wherever a moment survives, and the relaxation keeps the starting symmetry unless such an order lowers it. All this is at 0 K, for perfectly ordered crystals, without zero-point energy, spin–orbit coupling or a Hubbard U.", "caveats": ["Spin–orbit coupling, which is left out, may narrow this gap. In our tests on 266 insulators with bismuth, pooled over methods from PBE and r²SCAN to hybrids and G₀W₀, it took 0.45 eV off the gap in the median, and up to 1.7."]}, "structure": {"cell": {"a": 5.878, "b": 8.074, "c": 7.46, "beta": 112.3}, "sites": [["Bi", "4e", 0.0218, 0.1891, 0.3673], ["Bi", "4e", 0.4604, 0.5455, 0.7241], ["O", "4e", 0.23, 0.5336, 0.9853], ["O", "4e", 0.2631, 0.5514, 0.3763], ["O", "4e", 0.2771, 0.2047, 0.2066]], "relaxed_in": "revPBE+D3", "starting_structure": "a measured one from the Crystallography Open Database", "before_relaxation": {"space_group": "P2_1/c", "cell": {"a": 5.844, "b": 8.157, "c": 7.503, "beta": 112.97}, "sites": [["Bi", "4e", 0.0227, 0.1837, 0.3615], ["Bi", "4e", 0.4599, 0.5426, 0.7238], ["O", "4e", 0.232, 0.5283, 0.9894], ["O", "4e", 0.2649, 0.5477, 0.3728], ["O", "4e", 0.2771, 0.1957, 0.2074]]}}, "values": {"volume_Å3_per_atom": 16.38, "density_g_per_cm3": 9.45, "formation_energy_eV_per_atom": -1.215, "band_gap_eV": 2.22, "least_direct_gap_eV": 2.46, "magnetic_order": "none"}, "measured": ["Measured at an unlisted temperature: a = 5.844 Å, b = 8.157 Å, c = 7.503 Å and β = 112.97° (Ivanov et al., Powder Diffraction 16, 227, 2001; COD 1526458). The relaxed volume is 0.5% smaller. In the measured cell, the relaxed fractional coordinates put every atom within 0.08 Å of its measured place."], "notes_on_the_results": {"notes": ["Relaxed Bi₂O₃: space group P2_1/c, 20 atoms in the primitive cell, 16.38 Å³ per atom, 9.45 g/cm³", "Neighbours: Bi1 has 5 O at 2.17 to 2.55 Å and 1 Bi at 3.41 Å. Bi2 has 6 O at 2.18 to 2.76 Å and 1 Bi at 3.41 Å. O1 has 4 Bi at 2.17 to 2.76 Å. O2 has 3 Bi (1 at 2.18, 1 at 2.24 and 1 at 2.41 Å). O3 has 4 Bi at 2.25 to 2.55 Å.", "Formation energy: −1.215 eV per atom, from rhombohedral Bi (space group R-3m) and O₂ molecules.", "Magnetism: no moments survive from a start with parallel spins.", "Band gap (revPBE+D3): 2.22 eV, indirect, from a point near k = (0.15, 0, −0.51) to Γ. The least direct gap is 2.46 eV, at a point near k = (0.29, 0, 0.29). Spin–orbit coupling, which is left out, may narrow this gap. In our tests on 266 insulators with bismuth, pooled over methods from PBE and r²SCAN to hybrids and G₀W₀, it took 0.45 eV off the gap in the median, and up to 1.7. Here k is in the reciprocal axes of the conventional cell."]}, "run_times": {"this_calculation": ["revPBE+D3 single point, 2 runs (20 atoms): 11 s (120 k-points) and 19 s (36 k-points, spin-polarised) on 4 vCPUs (AMD EPYC).", "revPBE+D3 relaxation (20 atoms, 36 k-points, 8 steps): 15 s on 16 vCPUs (AMD EPYC).", "revPBE+D3 single point with band energies (20 atoms, 36 k-points, bands at 89 k-points): 9 s on 16 vCPUs (AMD EPYC).", "revPBE+D3 single point with band energies (20 atoms, 36 k-points, bands at 26 k-points): 13 s on 4 vCPUs (AMD EPYC).", "s-dftd3, D3 dispersion energies at several volumes (20 atoms): 1 s on 4 vCPUs (AMD EPYC).", "Together these used 9.3 vCPU-minutes."]}}